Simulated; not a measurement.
{"formula": "Ba3SnSb2O9", "space_group": "P-3m1", "property": "phonon spectrum", "method": {"name": "harmonic phonons by finite displacements in r²SCAN", "program": "Our DFT code for the forces and phonopy 4.13 for the interpolation, with our own scripts for the force constants and sums", "known_error": "In our tests of r²SCAN, 11 of 136 crystals with a measured structure had an imaginary mode, and in 7 crystals whose lowest mode was at 20i to 73i cm⁻¹, VASP's lay within 9 cm⁻¹ of it."}, "notes": ["The force constants are from frozen waves at 4 distinct wavevectors, on a superlattice that is at least 11 Å across.", "The electrons are smeared by 0.15 eV, which weakens any anomaly that comes from the Fermi surface.", "The zone's boundary is listed only where a wave doubles the cell.", "In a metal an imaginary mode can depend on the functional: in our test on a compound without moments, one of about 70i cm⁻¹ in r²SCAN was a real 75 in PBEsol.", "The k-points can move a metal's low modes far: in our tests a denser mesh raised one by half in one metal, and made a large imaginary one real in another.", "The dispersion's lines are in the reciprocal axes of the conventional cell, and run from Γ up to the wave that doubles the primitive cell. A point with * is interpolated, which is least sure for the lowest branches, and can make a real mode imaginary.", "A negative frequency is an imaginary one.", "The values leave out spin–orbit coupling."], "caution": "Some of these results are doubtful; see the notes after them.", "values": {"has_imaginary_modes": true, "most_imaginary_frequency_cm-1": -510, "most_imaginary_at": "Γ", "highest_frequency_cm-1": 564, "optical_frequencies_at_gamma_cm-1": [-510, 89, 90, 92, 92, 93, 93, 113, 113, 113, 119, 119, 126, 131, 138, 138, 220, 220, 220, 225, 228, 232, 232, 238, 241, 241, 246, 246, 311, 311, 312, 312, 354, 365, 395, 395, 407, 407, 461, 513, 513, 541], "frequencies_at_zone_boundary_cm-1": {"A": [-423, 59, 59, 60, 65, 65, 67, 67, 96, 101, 103, 103, 103, 125, 134, 134, 136, 136, 145, 197, 198, 230, 230, 236, 236, 255, 255, 255, 261, 261, 265, 265, 295, 321, 321, 324, 372, 375, 375, 447, 474, 474, 482, 482, 549], "M": [-298, 75, 76, 81, 82, 82, 84, 88, 92, 95, 103, 134, 138, 139, 143, 151, 157, 170, 182, 186, 188, 191, 231, 234, 235, 245, 247, 261, 261, 280, 284, 285, 285, 311, 312, 356, 361, 368, 378, 388, 443, 479, 482, 499, 529], "L": [-114, 81, 83, 84, 84, 85, 86, 91, 96, 115, 115, 127, 128, 144, 147, 153, 167, 168, 179, 184, 202, 238, 241, 243, 244, 244, 246, 248, 250, 253, 258, 300, 300, 301, 301, 350, 370, 376, 381, 399, 412, 454, 494, 513, 553]}, "dispersion_cm-1": {"(ζ, 0, 0)": {"ζ = 0": [-510, 0, 0, 0, 89, 90, 92, 92, 93, 93, 113, 113, 113, 119, 119, 126, 131, 138, 138, 220, 220, 220, 225, 228, 232, 232, 238, 241, 241, 246, 246, 311, 311, 312, 312, 354, 365, 395, 395, 407, 407, 461, 513, 513, 541], "ζ = 1/4*": [-432, 50, 53, 82, 85, 88, 88, 93, 93, 94, 107, 113, 120, 129, 139, 142, 152, 160, 167, 184, 205, 212, 228, 232, 234, 243, 245, 251, 255, 258, 261, 305, 309, 313, 315, 357, 365, 369, 376, 413, 443, 467, 478, 505, 541], "ζ = 1/2": [-298, 75, 76, 81, 82, 82, 84, 88, 92, 95, 103, 134, 138, 139, 143, 151, 157, 170, 182, 186, 188, 191, 231, 234, 235, 245, 247, 261, 261, 280, 284, 285, 285, 311, 312, 356, 361, 368, 378, 388, 443, 479, 482, 499, 529]}, "(ζ, ζ, 0)": {"ζ = 0": [-510, 0, 0, 0, 89, 90, 92, 92, 93, 93, 113, 113, 113, 119, 119, 126, 131, 138, 138, 220, 220, 220, 225, 228, 232, 232, 238, 241, 241, 246, 246, 311, 311, 312, 312, 354, 365, 395, 395, 407, 407, 461, 513, 513, 541], "ζ = 1/3*": [-156, -156, 79, 79, 79, 80, 82, 82, 96, 99, 99, 119, 135, 135, 140, 140, 141, 177, 188, 188, 191, 194, 194, 250, 251, 251, 252, 253, 253, 284, 291, 291, 292, 297, 297, 365, 372, 372, 379, 401, 401, 481, 481, 517, 521], "ζ = 1/2": [-298, 75, 76, 81, 82, 82, 84, 88, 92, 95, 103, 134, 138, 139, 143, 151, 157, 170, 182, 186, 188, 191, 231, 234, 235, 245, 247, 261, 261, 280, 284, 285, 285, 311, 312, 356, 361, 368, 378, 388, 443, 479, 482, 499, 529]}, "(0, 0, ζ)": {"ζ = 0": [-510, 0, 0, 0, 89, 90, 92, 92, 93, 93, 113, 113, 113, 119, 119, 126, 131, 138, 138, 220, 220, 220, 225, 228, 232, 232, 238, 241, 241, 246, 246, 311, 311, 312, 312, 354, 365, 395, 395, 407, 407, 461, 513, 513, 541], "ζ = 1/4*": [-470, 38, 38, 67, 82, 82, 84, 85, 85, 90, 98, 101, 101, 115, 119, 119, 147, 147, 168, 187, 214, 227, 227, 237, 237, 239, 239, 249, 252, 252, 262, 292, 292, 319, 319, 333, 378, 379, 379, 439, 439, 455, 504, 504, 545], "ζ = 1/2": [-423, 59, 59, 60, 65, 65, 67, 67, 96, 101, 103, 103, 103, 125, 134, 134, 136, 136, 145, 197, 198, 230, 230, 236, 236, 255, 255, 255, 261, 261, 265, 265, 295, 321, 321, 324, 372, 375, 375, 447, 474, 474, 482, 482, 549]}}, "density_of_states": {"bin_width_cm-1": 40, "percent_of_modes": [0, 5, 19, 12, 7, 9, 14, 9, 2, 9, 2, 3, 4, 2, 0], "percent_imaginary": 2.2}, "mean_frequency_cm-1": null, "zero_point_energy_meV_per_atom": null, "vibrational_entropy_J_per_K_mol_atoms": null, "isochoric_heat_capacity_J_per_K_mol_atoms": null}, "structure": {"cell": {"a": 5.944, "c": 7.283}, "sites": [["Ba", "1a", 0, 0, 0], ["Ba", "2d", "1/3", "2/3", 0.3334], ["Sn", "1b", 0, 0, 0.5], ["Sb", "2d", "1/3", "2/3", 0.8305], ["O", "3e", 0.5, 0, 0], ["O", "6i", 0.1669, 0.8331, 0.6649]], "relaxed_in": "r²SCAN", "starting_structure": "a calculated one from the Alexandria database"}, "ground_state": {"method": "r²SCAN", "program": "our DFT code", "energy_above_hull_meV_per_atom": 72, "magnetic_order": "none"}, "notes_on_the_results": {"notes": ["The imaginary modes weren't calculated again with more k-points, although too few can make one where the bands are steep.", "There are imaginary modes at 4 of the 4 wavevectors that were calculated. The lowest calculated mode is 510i cm⁻¹ at Γ. It has 99% of its kinetic energy on O. O moves furthest. So the crystal, as calculated, would distort at 0 K.", "The sums over the modes don't count as values, since they need every mode to be real. With every imaginary mode, which is 2.2% of all, taken as a real one of the same size, the sums over the zone give a mean frequency of 237 cm⁻¹, a zero-point energy of 44.2 meV per atom, and at 298 K an entropy of 27.3 and a heat capacity of 21.9 J/(K·mol of atoms).", "It's calculated as a metal, without LO–TO splitting, so if the real crystal has a gap, the top of each band of modes may be too low.", "The remaining notes are on the crystal's structure and ground state.", "By the formula's charges, its Sb has a partly filled s shell, so in the real crystal those ions may split into two valences and open a gap. In our tests BaBiO₃, SrBiO₃ and BiO₂ were metals with one Bi site, but had gaps in lower forms with two."]}, "run_times": {"this_property": ["Our DFT code, r²SCAN single point (15 atoms, 288 k-points): 21 s on 4 vCPUs (AMD EPYC).", "Our DFT code, r²SCAN single point, 52 runs: from 19 s (15 atoms, 288 k-points) to 78 s (30 atoms, 144 k-points) on 16 vCPUs, summing to 38 min.", "phonopy, phonon spectrum and thermal properties from given force constants (15 atoms): 2 s on 4 vCPUs (AMD EPYC).", "phonopy, phonon density of states from given force constants (15 atoms): 2 s on 4 vCPUs (AMD EPYC).", "phonopy, phonon dispersion from given force constants (15 atoms): 2 s on 4 vCPUs (AMD EPYC).", "Together these used 10 vCPU-hours."]}}